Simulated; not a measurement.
{"formula": "Na2CeSnSe4", "space_group": "P2/m", "property": "Bader charges", "method": {"name": "r²SCAN+rVV10, with Bader's analysis of the density", "program": "our DFT code", "known_error": "In our tests on over 100 crystals, our DFT code's and VASP's mean charges of an element differed by 0.01 e in the median, and by about 0.3 e at most, in perchlorates, where our DFT code's match a calculation with all the electrons."}, "notes": ["Sites are numbered by element in the order of the structure's list, and are given only where an element's atoms differ by 0.05 e or more.", "A Bader charge is not an oxidation state: in a salt it's usually smaller, and in an alloy it also counts how the atoms share the space.", "Our own script averages the atoms' charges, and gives any maximum of the density on a bond between two like atoms of a non-metal or metalloid to those atoms.", "Electrons between the atoms, as in an electride, count as an atom's unless the density has a maximum there.", "The values leave out spin–orbit coupling.", "The remaining notes are on the crystal's structure and ground state.", "r²SCAN leaves the 4f electron of trivalent Ce at the Fermi level, which can make an insulator a metal. A partly filled 4f shell has several states in r²SCAN, and a calculation can end in one that is up to 0.1 eV per atom above the lowest.", "r²SCAN+rVV10 can give a metal moments that are too large, or that the real one lacks, and can choose the wrong order."], "caution": "The crystal's structure or ground state is in some doubt; see the notes after the results.", "values": {"mean_charges_e": {"Na": 0.85, "Ce": 1.82, "Sn": 1.09, "Se": -1.15}, "charges_of_unlike_sites_e": {"Se1": -1.2, "Se2": -1.11}, "mean_basin_volumes_Å3": {"Na": 9.7, "Ce": 20.5, "Sn": 21.1, "Se": 37.0}}, "structure": {"cell": {"a": 7.273, "b": 4.171, "c": 7.288, "beta": 109.19}, "sites": [["Na", "1a", 0, 0, 0], ["Na", "1f", 0, 0.5, 0.5], ["Ce", "1e", 0.5, 0.5, 0], ["Sn", "1g", 0.5, 0, 0.5], ["Se", "2m", 0.2625, 0, 0.7498], ["Se", "2n", 0.2639, 0.5, 0.2569]], "relaxed_in": "r²SCAN+rVV10", "starting_structure": "a calculated one from the Alexandria database"}, "ground_state": {"method": "r²SCAN+rVV10", "program": "our DFT code", "energy_above_hull_meV_per_atom": 30, "magnetic_order": "ferromagnetic", "kind_of_order_is_decided_in_this_method": false}, "notes_on_the_results": {"notes": ["The remaining notes are on the crystal's structure and ground state.", "The magnetic order is undecided, since the lowest states are too close to rank with confidence."]}, "run_times": {"this_property": ["Our DFT code, r²SCAN+rVV10 single point with Bader charges (8 atoms, 432 k-points, spin-polarised): 6.5 min on 16 vCPUs (Intel Xeon)."]}}